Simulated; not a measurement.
{"formula": "NaLiCO3", "space_group": "P-62m", "property": "effective masses", "method": {"name": "r²SCAN without spin–orbit coupling or phonons, as the bare bands' conductivity masses, averaged over each edge's carriers at 300 K", "program": "The DFT code and BoltzTraP2 26.3.1", "known_error": "We have no test on bands as narrow as its holes', whose masses depend strongly on the functional, and whose real carriers often hop as small polarons, while in our tests the electrons' masses of 12 semiconductors were 8% off HSE06's."}, "notes": ["A carrier's mass is the harmonic mean over directions.", "The distance to the next band is the least at one k-point, among the states within 0.1 eV of the edge.", "Values are capped at 50 mₑ. A heavier mass is only rough, and the interpolation's noise can make it far too light.", "The remaining notes are on the crystal's structure and ground state.", "The gap in r²SCAN is typically 20 to 30% too narrow, by our tests."], "structure": {"cell": {"a": 8.305, "c": 3.316}, "sites": [["Na", "3f", 0.3476, 0, 0], ["Li", "3g", 0.7129, 0, 0.5], ["C", "1a", 0, 0, 0], ["C", "2d", "1/3", "2/3", 0.5], ["O", "3f", 0.8452, 0, 0], ["O", "6k", 0.2374, 0.4879, 0.5]], "relaxed_in": "r²SCAN", "starting_structure": "a calculated one from the Open Quantum Materials Database"}, "values": {"electron_mass_mₑ": 0.66, "electron_masses_by_direction_mₑ": {"in the ab plane": 0.7, "along c": 0.59}, "electron_density_of_states_mass_mₑ": 0.65, "effective_density_of_conduction_states_at_300_K_per_cm3": 1.3e+19, "conduction_bottom_at": "Γ", "distance_to_the_next_conduction_band_eV": 0.97, "hole_mass_mₑ": 6.5, "hole_masses_by_direction_mₑ": {"in the ab plane": 4.4, "along c": "over 50"}, "hole_density_of_states_mass_mₑ": 13, "effective_density_of_valence_states_at_300_K_per_cm3": 1.2e+21, "valence_top_at": "A", "distance_to_the_next_valence_band_eV": 0.08}, "ground_state": {"method": "r²SCAN", "program": "dft", "energy_above_hull_meV_per_atom": 13, "magnetic_order": "none"}, "notes_on_the_results": {"notes": ["The valence band comes within 0.02 eV of its top at Γ too.", "Holes, whose edge lies at A: 4.41 mₑ in the ab plane and 190 along c, with a harmonic mean of 6.54. Their band comes within 0.02 eV of that edge at Γ, where the gap counts as direct. Their density-of-states mass, with all bands and valleys, is 13.1 mₑ. At the edge's own wavevector, the next band lies 0.29 eV lower. Among the states within 0.1 eV of the edge, that vertical distance falls to about 0.08 eV.", "The remaining notes are on the crystal's structure and ground state.", "The crystal lies 13 meV per atom above another structure of this formula, a measured one (COD 2004377) in space group P1."]}, "run_times": {"this_property": ["r²SCAN single point with band energies, 3 runs (18 atoms, 63 k-points): from 6 s (bands at 1 k-point) to 10 s (bands at 35 k-points) on 4 vCPUs (AMD EPYC), summing to 24 s.", "r²SCAN single point with band energies, 3 runs (18 atoms, 63 k-points): from 11 s (bands at 156 k-points) to 17 s (bands at 320 k-points) on 16 vCPUs (AMD EPYC), summing to 43 s.", "BoltzTraP2, band interpolation and Boltzmann transport (18 atoms, 4 bands, 176 irreducible k-points): 7 s on 4 vCPUs (AMD EPYC).", "Together these used 14 vCPU-minutes."]}}